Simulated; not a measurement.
{"formula": "RuPtCuSi", "space_group": "F-43m", "property": "plasma frequency and Fermi velocity", "method": {"name": "r²SCAN", "program": "The DFT code and BoltzTraP2 26.3.1", "known_error": "In our tests on 28 metals, its plasma frequencies missed the measured ones by 13% in the median and were mostly too high, most of all in the magnets Fe and FeSn, at 1.7 and 2.6 times the measured."}, "notes": ["BoltzTraP2 interpolated the bands from 145 irreducible k-points. The sums over the Fermi surface are at 300 K, without spin–orbit coupling. The plasma frequency is Drude's, unscreened. All electrons are taken to have one mean free path λ, which isn't calculated. Correlations that make electrons heavier are left out."], "values": {"plasma_frequency_eV": 5.63, "rms_fermi_velocity_1e5_m_per_s": 6.93, "resistivity_times_mean_free_path_1e-16_ohm_m2": 11.2}, "structure": {"cell": {"a": 5.897}, "sites": [["Ru", "4a", 0, 0, 0], ["Pt", "4b", 0.5, 0.5, 0.5], ["Cu", "4c", 0.25, 0.25, 0.25], ["Si", "4d", 0.75, 0.75, 0.75]], "relaxed_in": "r²SCAN", "starting_structure": "a calculated one from the Alexandria database"}, "ground_state": {"method": "r²SCAN", "program": "dft", "energy_above_hull_meV_per_atom": 87, "magnetic_order": "none"}, "notes_on_the_results": {"notes": ["On their own k-mesh, these sums have 0.32 states per eV and atom at the Fermi level."]}, "run_times": {"this_property": ["r²SCAN single point with band energies, 3 runs (4 atoms, 1,024 k-points): from 6 s (bands at 56 k-points) to 14 s (bands at 320 k-points) on 4 vCPUs, summing to 32 s.", "BoltzTraP2, band interpolation and Boltzmann transport, 2 runs (4 atoms, 4 bands): 13 s (145 irreducible k-points) and 14 s (56 irreducible k-points) on 4 vCPUs (Intel Xeon).", "Together these used 3.9 vCPU-minutes."]}}